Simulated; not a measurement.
{"step": "dmpd* + O* → CH3C(CH2)CHC(CH2)CH2* + OH*", "abbreviations": {"dmpd": "2,4-dimethylpentadienyl, C7H11"}, "face": "Ru(10-15)", "about": "Part of a network of reactions for the thermal atomic layer deposition of Ru on itself. The slab was cut from the crystal at rev-vdW-DF2's lattice (a = 2.711, c = 4.276 Å), and is 7.2 Å thick, with its lowest 50% of atoms held. It has narrow (0001) terraces, between steps of both close-packed sorts. In rev-vdW-DF2's tests of this slab with Cl, CO and an adatom, a finer k-mesh than the energies' moved an energy of adsorption by up to 0.01 eV (0.6%), a wider cell (where the site was the same) by 0.01 eV (0.6%), and more held layers by 0.13 eV (7.0%), where the percentages are of those energies' mean size.", "method": "Plane-wave PAW DFT in our DFT code. rev-vdW-DF2 made the structures and vibrations, from starts that learned potentials proposed, and r²SCAN+rVV10, optB88-vdW and RPBE are single points on those structures. optB88-vdW is close kin to rev-vdW-DF2, so their agreement shows little, and RPBE has no dispersion, so it binds large fragments too weakly. A star marks what is adsorbed. Each fragment is alone in its cell on a clean face, where a film that grows is crowded and rough. Energies are electronic, with no zero-point energy unless they say so. The slab is Ru80, with its lowest 40 atoms held, in a cell of 1.35 nm² by 25 Å, with a dipole correction. Its k-mesh is 2×2 shifted for structures and 3×3 for energies, which are extrapolated from a Gaussian smearing of 0.2 eV. Each energy had a search for lower electronic states. rev-vdW-DF2's also tested for a magnet, and the other methods have spin only where it found one. Wavenumbers are with the slab held still, so by the reduced mass the stretch of a bond to one of its atoms is too low, by up to about half where that atom is much the lighter. Reactants and products are each at their lowest found, and apart, from runs that aren't among those timed here. Atoms count as bonded within 1.22 times the sum of their covalent radii plus 0.1 Å, and hollows of different stacking aren't told apart.", "search": "The learned potential PET-MAD began 18 scans and 40 guesses with the bonds half made, and refined the lowest, which it also tried at 24 other places. Another learned potential climbed from 32 copies of the lowest tops. DFT tried 4 of the lowest paths, and a lower one may exist. Moves between sites and conformers are taken to be faster than the step. One calculator jumped between all these structures, which is the likely cause of any warning on its trajectory's energy.", "known_errors": ["Against 15 barriers of small molecules on Ru, Rh, Ir and NiAl, derived from measurements (three are those of functionals that match molecular beams, one of them RPBE), the mean absolute error was 0.41 eV (46% of the mean size) in rev-vdW-DF2, 0.50 (55%) in r²SCAN+rVV10, 0.35 (39%) in optB88-vdW and 0.16 (18%) in RPBE. On average rev-vdW-DF2 put the 7 from the gas 0.56 eV (77%) too low, the 5 splittings on the surface 0.29 eV (31%) too low and the 3 recombinations 0.28 eV (22%) too high. In rev-vdW-DF2, 29 differences between them of over 0.2 eV (0.87 on average) were 58% off, and 86% had the right sign. So rev-vdW-DF2 missed our pass mark (0.2 eV and 25%, with differences under 50% off and 85% right in sign). RPBE met it. Trends between faces are barely tested. No measured case had a halogen, a precursor or a large ligand, or was on Mo or a silicide.", "A random 162 steps were searched again on PET-MAD alone, about three times as hard and from another seed. In rev-vdW-DF2 its top was over 0.1 eV lower (about 14% of a typical barrier) in 24, and that much higher in 11. Only 10 of the lower ones were converged saddles that lead to the products, and those were at most 0.5 eV lower.", "As a test of the program alone, VASP made r²SCAN+rVV10 single points on the same structures for 1099 steps of smaller fragments without spin. Its barriers differed from our DFT code's by a mean 0.004 eV (0.6% of their mean size), and by at most 0.03."], "outcome": "The top is a saddle that was converged on DFT's forces, with a negative curvature along its mode. DFT relaxations from its two sides gave the structures before and after it. Those could stop at 0.05 eV/Å, so either may be a shelf and no true minimum.", "top_above_the_reactants_eV": {"rev-vdW-DF2": 1.76, "r²SCAN+rVV10": 1.8, "optB88-vdW": 1.83, "RPBE": 2.05, "range": "0.29 eV, 16% of their mean size (0.07 eV without RPBE)"}, "reaction_energy_eV": {"rev-vdW-DF2": 0.33, "r²SCAN+rVV10": 0.27, "optB88-vdW": 0.4, "RPBE": 0.41, "range": "0.14 eV, 40% of their mean size (0.13 eV without RPBE)", "signs": "agree"}, "rates": {"about": "By transition-state theory, at kT/h over the highest in free energy of the top and the two sides, with no tunnelling, diffusion or count of equivalent paths. Where two fragments meet, a constant is per site, and is to be multiplied by both coverages. The adsorbate's atoms vibrate harmonically on a rigid slab, with imaginary modes and those under 50 cm⁻¹ raised to that, which understates the entropy of what is loosely bound.", "°C": [200, 300, 400], "forward": {"rev-vdW-DF2_zero_point_change_to_the_top_eV": -0.16, "rev-vdW-DF2_prefactor_over_the_top_at_300_°C_per_s": "4.2e+12", "log10_rate_constant_per_s": {"rev-vdW-DF2": [-4.5, -1.5, 0.7], "r²SCAN+rVV10": [-4.9, -1.8, 0.4], "optB88-vdW": [-5.2, -2.0, 0.2], "RPBE": [-7.5, -4.0, -1.5], "range": [3.0, 2.5, 2.2], "range_without_RPBE": [0.7, 0.5, 0.5]}}, "backward": {"rev-vdW-DF2_zero_point_change_to_the_top_eV": -0.14, "rev-vdW-DF2_prefactor_over_the_top_at_300_°C_per_s": "1.5e+12", "log10_rate_constant_per_s": {"rev-vdW-DF2": [-1.7, 0.8, 2.5], "r²SCAN+rVV10": [-2.7, -0.1, 1.7], "optB88-vdW": [-1.5, 0.9, 2.6], "RPBE": [-3.8, -1.0, 1.0], "range": [2.3, 1.9, 1.6], "range_without_RPBE": [1.2, 1.0, 0.9]}}}, "in_rev-vdW-DF2": {"apart": {"dmpd*": "C to 1 Ru (×3); C to 2 Ru (×2)", "O*": "O to 2 Ru", "CH3C(CH2)CHC(CH2)CH2*": "C to 1 Ru (×5); C to 2 Ru", "OH*": "O to 2 Ru"}, "along_the_path": {"before": {"eV_against_the_top_on_the_structures_mesh": -0.99, "parting_C15–H16_Å": 1.1, "forming_H16–O19_Å": 2.56, "bonded": "C to 1 Ru (×5); O to 3 Ru"}, "top": {"eV_against_the_top_on_the_structures_mesh": 0.0, "parting_C15–H16_Å": 1.53, "forming_H16–O19_Å": 1.25, "bonded": "C to 1 Ru (×6); O to 3 Ru"}, "after": {"eV_against_the_top_on_the_structures_mesh": -0.2, "parting_C15–H16_Å": 2.07, "forming_H16–O19_Å": 0.99, "bonded": "C to 1 Ru (×6); O to 3 Ru"}}, "at_the_top": {"bonds_to_the_slab_Å": {"C1–Ru(s)": [2.15], "C4–Ru(s)": [2.38], "C9–Ru(s)": [2.14], "C11–Ru(s)": [2.23], "C12–Ru(s)": [2.22], "C15–Ru(s)": [2.31], "O19–Ru(s)": [2.03, 2.09, 2.13]}, "own_bonds_Å": {"C1–C4": 1.46, "C4–C5": 1.51, "C4–C9": 1.44, "C9–C11": 1.46, "C11–C12": 1.44, "C11–C15": 1.47, "H16–O19": 1.25}, "bader_charge_e": -1.13, "bader_charges_e": {"C1": -0.17, "C4": -0.07, "C5": 0.03, "C9": -0.14, "C11": -0.07, "C12": -0.14, "C15": -0.23, "O19": -0.97}, "work_function_eV": {"clean": 4.87, "with_it": 4.28}, "d_band_centre_of_the_bonded_atoms_when_clean_eV": -1.43, "largest_move_of_a_slab_atom_Å": 0.15, "wavenumbers_cm-1": "1359i 63 81 104 134 156 230 276 300 318 335 340 374 378 428 442 486 509 548 573 625 642 679 759 778 813 877 880 900 939 962 975 1004 1030 1095 1157 1205 1256 1302 1333 1355 1395 1401 1405 1425 1436 1449 2918 2964 2964 2993 3004 3024 3039 3042 3045 3107", "structure_Å": "C1 0.00 0.00 1.93; H2 -1.10 -0.07 1.92; H3 0.48 -0.77 2.54; C4 0.57 1.34 2.04; C5 1.94 1.44 2.68; H6 1.82 1.64 3.76; H7 2.57 2.23 2.27; H8 2.48 0.49 2.57; C9 -0.31 2.47 1.88; H10 -1.39 2.23 1.88; C11 -0.05 3.91 1.94; C12 1.20 4.62 1.88; H13 2.15 4.08 1.88; H14 1.26 5.59 2.38; C15 -1.20 4.83 1.88; H16 -1.80 5.57 0.69; H17 -1.10 5.70 2.54; H18 -2.18 4.35 1.97; O19 -2.75 6.06 0.04; Ru(s) 0.69 -0.37 -0.08; Ru(s) 0.36 2.28 -0.14; Ru(s) 0.11 4.97 -0.01; Ru(s) -2.47 7.47 -1.47; Ru(s) -2.20 4.70 -1.51; Ru(s) -4.64 5.83 -0.66"}}, "run_times": ["a search for a fragment's poses with the learned potential PET-MAD (98 atoms): 1,185 s on 16 vCPUs (Intel Xeon).", "a search for a step's saddles with the learned potential PET-MAD (99 atoms): 1,045 s on 16 vCPUs (Intel Xeon).", "rev-vdW-DF2 search for a saddle and its ends in our DFT code, with the learned potential PET-MAD choosing the steps, 2 runs (99 atoms): 1,287 to 1,809 s each on 16 vCPUs (AMD EPYC, Intel Xeon).", "rev-vdW-DF2 relaxation of a slab in our DFT code (80 atoms): 45 s on 16 vCPUs (AMD EPYC).", "rev-vdW-DF2 single point on a slab in our DFT code, with a search for lower electronic states, 3 runs (80 to 99 atoms): 31 to 919 s each on 16 vCPUs (AMD EPYC, Intel Xeon).", "r²SCAN+rVV10 single point on a slab in our DFT code, with a search for lower electronic states, 2 runs (80 to 99 atoms): 170 to 211 s each on 16 vCPUs (AMD EPYC).", "optB88-vdW single point on a slab in our DFT code, with a search for lower electronic states, 2 runs (80 to 99 atoms): 45 to 342 s each on 16 vCPUs (AMD EPYC, Intel Xeon).", "RPBE single point on a slab in our DFT code, with a search for lower electronic states, 2 runs (80 to 99 atoms): 39 to 68 s each on 16 vCPUs (AMD EPYC, Intel Xeon).", "searches for saddles and their ends with a learned potential, and not DFT (99 atoms): 27 s on one shared H100.", "rev-vdW-DF2 force constants of an adsorbate by finite differences in our DFT code, 4 runs (99 atoms): 739 to 1,297 s each on 16 vCPUs (AMD EPYC, Intel Xeon)."]}